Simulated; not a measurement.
{"formula": "InGaAl2S6", "space_group": "C2/c", "property": "orbital make-up of the electronic states", "method": {"name": "r²SCAN, with Löwdin's projections of the states", "program": "our DFT code", "known_error": "In our tests on 61 crystals, our DFT code and VASP agreed within 0.05 eV on a centre and 1 point on a share nine times in ten, but another choice of orbitals often changes a share by 10 to 60% of itself, and typically moves a centre by 0.1 eV, or by 0.3 for an early metal's d and 0.7 for a metal's p."}, "notes": ["Our DFT code projects the states on free atoms' orbitals, made orthogonal by Löwdin's method, and our own script averages over energy, so counts and shares are approximate.", "A shell's centre is the mean energy of the middle 80% of its filled states, over all its element's atoms, and its marks are the means around their 10% and 90% points. Its count includes its share of the bonds, so a formally empty shell has one too.", "Energies are from the valence-band top, and states are counted down to −17 eV. A shell may have gaps between its marks, so its centre is a mean and needn't be a level. Weight in a distant band can pull a mark far out, and the centre too.", "The shares of the highest filled and the lowest empty state are means over any states that are degenerate with them. Those within 0.3 eV can differ, since a flatter band nearby can outweigh that state.", "The rest of the states lies in shells that aren't named, such as most elements' outer s, or in no orbital, as between the atoms.", "These states are calculated without spin–orbit coupling, which would split In 5p.", "The remaining notes are on the crystal's structure and ground state.", "The gap in r²SCAN is typically 20 to 30% too narrow, by our tests."], "values": {"filled_shells": {"In 5s": {"electrons_per_atom": 0.9, "centre_eV": -5.78, "lower_mark_eV": -12.0, "upper_mark_eV": -3.0}, "In 5p": {"electrons_per_atom": 1.4, "centre_eV": null, "lower_mark_eV": null, "upper_mark_eV": -1.8}, "Ga 4s": {"electrons_per_atom": 0.9, "centre_eV": -7.56, "lower_mark_eV": -13.5, "upper_mark_eV": -3.8}, "Ga 4p": {"electrons_per_atom": 1.6, "centre_eV": null, "lower_mark_eV": null, "upper_mark_eV": -1.8}, "Al 3p": {"electrons_per_atom": 1.6, "centre_eV": null, "lower_mark_eV": null, "upper_mark_eV": -1.6}, "S 3p": {"electrons_per_atom": 4.7, "centre_eV": -2.31, "lower_mark_eV": -5.3, "upper_mark_eV": -0.5}}, "shares_within_0.3_eV_of_the_valence_band_top_percent": {"S 3p": 95, "Al 3p": 2, "Ga 4p": 1, "the rest": 2}, "shares_within_0.3_eV_of_the_conduction_band_bottom_percent": {"In 5s": 43, "S 3p": 31, "Al 3p": 10, "In 5p": 2, "the rest": 13}, "shares_of_the_highest_filled_state_percent": {"S 3p": 96, "Al 3p": 2, "the rest": 2}, "shares_of_the_lowest_empty_state_percent": {"In 5s": 45, "S 3p": 27, "Al 3p": 11, "In 5p": 1, "the rest": 17}}, "structure": {"cell": {"a": 13.056, "b": 11.873, "c": 6.667, "beta": 116.07}, "sites": [["In", "4e", 0, 0.2271, 0.25], ["Ga", "4e", 0, 0.8191, 0.25], ["Al", "8f", 0.2023, 0.428, 0.2238], ["S", "8f", 0.104, 0.0941, 0.593], ["S", "8f", 0.1336, 0.2528, 0.0793], ["S", "8f", 0.1445, 0.4275, 0.4915]], "relaxed_in": "r²SCAN", "starting_structure": "a calculated one from the Alexandria database"}, "ground_state": {"method": "r²SCAN", "program": "our DFT code", "energy_above_hull_meV_per_atom": 101, "magnetic_order": "none"}, "notes_on_the_results": {"notes": ["Part of In 5p lies far down, among the s bands, which pull its lower mark down to −13.1 eV, and can pull its centre too, which comes out at −5.82 eV, so neither is given as a value.", "Part of Ga 4p lies far down, among the s bands, which pull its lower mark down to −13.0 eV, and can pull its centre too, which comes out at −6.21 eV, so neither is given as a value.", "Part of Al 3p lies far down, among the s bands, which pull its lower mark down to −12.5 eV, and can pull its centre too, which comes out at −6.08 eV, so neither is given as a value."]}, "run_times": {"this_property": ["Our DFT code, r²SCAN single point with density of states (20 atoms, 45 k-points, 490-point k-mesh for the density of states): 36 s on 16 vCPUs (AMD EPYC)."]}}